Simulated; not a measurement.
{"formula": "CsCeSiSe4", "space_group": "P2_12_12_1", "property": "electric field gradients and quadrupole couplings", "method": {"name": "r²SCAN+rVV10", "program": "dft", "known_error": "In our tests on 74 crystals, none a known magnet or with a U, 83 quadrupole couplings lay typically 10% from the measured ones, but small ones can be far off, and in four salts with nearly degenerate d orbitals Fe's Mössbauer splittings were mostly 1.6 to 3 times too large."}, "notes": ["The gradients are for atoms at rest. Vzz is the tensor's principal value of largest size. A coupling is the size of eQVzz/h, for the isotope's tabulated quadrupole moment Q (Stone, IAEA, INDC(NDS)-0833, 2021). A site's number counts its element's sites in the structure's order.", "Spin–orbit coupling is left out, which can move the gradients at and beside Ce. In our tests it moved some heavy elements' by next to nothing, and Bi's in Bi₂Se₃ by over half.", "The gradients are those of the magnetic state, whose order, uneven filling of the orbitals or slight distortion can give a site a gradient or an asymmetry that the structure's symmetry forbids. Where it makes a site's atoms differ, the largest is given. An NQR line leaves out the hyperfine field of that order, which would split it.", "The remaining notes are on the crystal's structure and ground state.", "r²SCAN leaves the 4f electron of trivalent Ce at the Fermi level, which can make an insulator a metal. A partly filled 4f shell has several states in r²SCAN, and a calculation can end in one that is up to 0.1 eV per atom above the lowest.", "r²SCAN+rVV10 can choose the wrong magnetic order, or give one to a crystal that really has none."], "caution": "The crystal's structure or ground state is in some doubt; see the notes after the results.", "values": {"sites": {"Cs": {"Vzz_1e21_V_per_m2": 5.99, "asymmetry": 0.32, "Vzz_axis": "at 70° to its shortest bond (to Se)", "isotope": "133Cs", "quadrupole_coupling_size_MHz": 0.497, "highest_NQR_line_MHz": 0.105}, "Ce": {"Vzz_1e21_V_per_m2": null}, "Si": {"Vzz_1e21_V_per_m2": -0.9, "asymmetry": 0.37}, "Se1": {"Vzz_1e21_V_per_m2": 26.4, "asymmetry": 0.26}, "Se2": {"Vzz_1e21_V_per_m2": 22.9, "asymmetry": 0.15}, "Se3": {"Vzz_1e21_V_per_m2": 23.4, "asymmetry": 0.06}, "Se4": {"Vzz_1e21_V_per_m2": 22.2, "asymmetry": 0.16}}}, "structure": {"cell": {"a": 6.703, "b": 7.066, "c": 18.278}, "sites": [["Cs", "4a", -0.0024, 0.0081, 0.0329], ["Ce", "4a", 0.2084, 0.5198, 0.7256], ["Si", "4a", 0.214, 0.0169, 0.3383], ["Se", "4a", 0.0519, 0.5135, 0.087], ["Se", "4a", 0.067, 0.7438, 0.8604], ["Se", "4a", 0.1037, 0.2525, 0.8533], ["Se", "4a", 0.1228, 0.0594, 0.2196]], "relaxed_in": "r²SCAN+rVV10", "starting_structure": "a calculated one from the Materials Project"}, "ground_state": {"method": "r²SCAN+rVV10", "program": "dft", "energy_above_hull_meV_per_atom": 0, "magnetic_order": "ferromagnetic", "kind_of_order_is_decided_in_this_method": false}, "notes_on_the_results": {"notes": ["In 10²¹ V/m², Vzz comes out as −5.53 (asymmetry 0.78) at Ce. That isn't given as a value, since the f shell may be partly filled, and this calculation can't be relied on for which of its orbitals are filled.", "The remaining notes are on the crystal's structure and ground state.", "The magnetic order is undecided, since the lowest states are too close to rank with confidence.", "Beside the open 4f shell of trivalent Ce, the gap in r²SCAN+rVV10 usually opens at the 4f levels, and one of this size was typically a third of HSE06's in our tests."]}, "run_times": {"this_property": ["r²SCAN+rVV10 single point with electric field gradients (28 atoms, 60 k-points, spin-polarised): 27 min on 16 vCPUs (AMD EPYC)."]}}